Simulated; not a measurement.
{"formula": "SrCuBi", "space_group": "P6_3/mmc", "property": "shifts of the vibrations at Γ with pressure", "method": {"name": "harmonic modes at Γ, from force constants by displacements in r²SCAN+rVV10, in cells with 2% less and more volume, with the shape and atoms relaxed", "program": "The DFT code, with our own scripts for the modes and their slopes", "known_error": "In our only test on a metal, Sb, the slope was nearly twice the measured one, while in 14 insulators without moments, half of 62 measured slopes, all under 10 cm⁻¹ per GPa, were met within 0.4."}, "notes": ["A Grüneisen parameter is −d ln ν/d ln V, and a slope is that times the frequency over the bulk modulus, both at zero pressure and 0 K.", "In our tests, two codes' Grüneisen parameters differed by up to 0.15 for lines above 170 cm⁻¹, and mostly by up to 0.4 for those from 90 to 150, and none under 90 was compared. For a line near 90 cm⁻¹ that pressure softens fast, they were −5.9 and −4.4.", "In our tests on 20 non-magnetic metals in r²SCAN, 1.5 times the k-points along each axis changed the highest line's Grüneisen parameter by 3% or less in 18, and by 10 and 14% in the other two.", "The k-points can move a metal's low modes far: in our tests a denser mesh raised one by half in one metal, and made a large imaginary one real in another.", "The vibrations are calculated without spin–orbit coupling, which can shift them with such heavy atoms."], "caution": "Some of these results are doubtful; see the notes after them.", "structure": {"cell": {"a": 4.61, "c": 8.85}, "sites": [["Sr", "2a", 0, 0, 0], ["Cu", "2c", "1/3", "2/3", 0.25], ["Bi", "2d", "1/3", "2/3", 0.75]], "relaxed_in": "r²SCAN+rVV10", "starting_structure": "a calculated one from the Materials Project"}, "values": {"highest_mode_slope_cm-1_per_GPa": 5.8, "highest_mode_gruneisen_parameter": 1.6, "least_gruneisen_parameter_of_modes_from_50_cm-1": -1.4, "modes": [{"frequency_cm-1": 54, "symmetry": "E2g", "allowed_in": "Raman", "gruneisen_parameter": 2.2, "slope_cm-1_per_GPa": 2.5, "kinetic_energy_and_motion": "Bi 74%, Cu 26%"}, {"frequency_cm-1": 59, "symmetry": "A2u", "allowed_in": "infrared", "gruneisen_parameter": -1.4, "slope_cm-1_per_GPa": -1.8, "kinetic_energy_and_motion": "Cu 75%, Bi 25%"}, {"frequency_cm-1": 69, "symmetry": "B1g", "allowed_in": "neither Raman nor infrared", "gruneisen_parameter": 1.1, "slope_cm-1_per_GPa": 1.6, "kinetic_energy_and_motion": "Bi 91%"}, {"frequency_cm-1": 75, "symmetry": "B1g", "allowed_in": "neither Raman nor infrared", "gruneisen_parameter": 0.1, "slope_cm-1_per_GPa": 0.1, "kinetic_energy_and_motion": "Cu 91%"}, {"frequency_cm-1": 91, "symmetry": "E2u", "allowed_in": "neither Raman nor infrared", "gruneisen_parameter": 2.2, "slope_cm-1_per_GPa": 4.3, "kinetic_energy_and_motion": "Sr 100%"}, {"frequency_cm-1": 103, "symmetry": "E1u", "allowed_in": "infrared", "gruneisen_parameter": 2.2, "slope_cm-1_per_GPa": 5.0, "kinetic_energy_and_motion": "Sr 75%, Bi 17%"}, {"frequency_cm-1": 113, "symmetry": "A2u", "allowed_in": "infrared", "gruneisen_parameter": 2.1, "slope_cm-1_per_GPa": 5.3, "kinetic_energy_and_motion": "Sr 76%, Bi 17%"}, {"frequency_cm-1": 149, "symmetry": "B2u", "allowed_in": "neither Raman nor infrared", "gruneisen_parameter": 1.4, "slope_cm-1_per_GPa": 4.5, "kinetic_energy_and_motion": "Sr 100%"}, {"frequency_cm-1": 165, "symmetry": "E1u", "allowed_in": "infrared", "gruneisen_parameter": 1.6, "slope_cm-1_per_GPa": 5.8, "kinetic_energy_and_motion": "Cu 74%, Bi 25%; stretches Cu–Bi"}, {"frequency_cm-1": 165, "symmetry": "E2g", "allowed_in": "Raman", "gruneisen_parameter": 1.6, "slope_cm-1_per_GPa": 5.8, "kinetic_energy_and_motion": "Cu 74%, Bi 26%; stretches Cu–Bi"}], "bulk_modulus_GPa": 46, "percent_change_of_axes_for_1_percent_of_volume": {"a": 0.21, "c": 0.57}}, "ground_state": {"method": "r²SCAN+rVV10", "program": "dft", "energy_above_hull_meV_per_atom": 40, "magnetic_order": "none"}, "notes_on_the_results": {"notes": ["If it's really a metal, free electrons largely hide the infrared lines.", "A separate calculation of its harmonic spectrum, by frozen waves, found no imaginary mode at its own wavevectors.", "The remaining notes are on the crystal's structure and ground state.", "The ground state's bands, in r²SCAN+rVV10, touch or overlap only slightly, and that functional can close a real gap.", "Spin–orbit coupling takes the ground state's density of states at the Fermi level from 0.01 to 0.10 per eV per atom."]}, "run_times": {"this_property": ["r²SCAN+rVV10 relaxation in a fixed cell, 5 runs (6 atoms, 726 k-points, 1 step): 6 to 9 s each on 16 vCPUs (AMD EPYC), summing to 38 s.", "r²SCAN+rVV10 finite-difference Γ-point phonons with their ground state, 3 runs (6 atoms, 726 k-points): 1.8 to 2.0 min each on 16 vCPUs (AMD EPYC), summing to 5.8 min.", "Together these used 1.7 vCPU-hours."]}}